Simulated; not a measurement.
{"formula": "CaMg14FeO16", "space_group": "P4/mmm", "property": "magnetic ground state among collinear orders", "method": {"name": "r²SCAN+U (U = 2.5 eV on Fe)", "program": "dft", "known_error": "On oxides and halides with a U in our tests, it told rightly whether a magnet has a net moment or is an antiferromagnet in 158 of 184, missed measured ordered moments by 0.3 μB on average, and gave an order to 10 of 11 that really have none. Its competing phases and elements may have used any of our builds. Put on one zero, their energies agreed within 0.13 meV per atom in nine of ten, but about one magnetic run in fifty ended in another state."}, "notes": ["The moments are spins alone, and a site's is that within a sphere whose radius is about 0.4 of its atom's shortest bond.", "A label such as O6 counts that element's sites, in the structure's order.", "In our tests on oxides, the gap in r²SCAN with a U missed measured ones by 0.5 eV on average, and was about as often too wide as too narrow."], "caution": "Some of these results are doubtful; see the notes after them.", "structure": {"cell": {"a": 8.524, "c": 4.263}, "sites": [["Ca", "1a", 0, 0, 0], ["Mg", "2f", 0, 0.5, 0], ["Mg", "4j", 0.2535, 0.2535, 0], ["Mg", "4m", 0.2556, 0, 0.5], ["Mg", "4o", 0.248, 0.5, 0.5], ["Fe", "1c", 0.5, 0.5, 0], ["O", "1b", 0, 0, 0.5], ["O", "1d", 0.5, 0.5, 0.5], ["O", "2e", 0, 0.5, 0.5], ["O", "4k", 0.2507, 0.2507, 0.5], ["O", "4l", 0.2632, 0, 0], ["O", "4n", 0.2464, 0.5, 0]], "relaxed_in": "r²SCAN+U (U = 2.5 eV on Fe)", "starting_structure": "a calculated one from the Materials Project"}, "values": {"magnetic_order": "antiferromagnetic", "kind_of_order_is_decided_in_this_method": true, "net_moment_μB_per_formula_unit": 0.0, "site_moments_μB": {"Fe": [3.45, -3.45], "O6": [0.03, -0.03]}, "list_of_orders": [{"order": "the ground state's order (spins opposed in all of the Fe–Fe pairs at 4.28 Å, none at 8.50 Å and all at 8.52 Å)", "energy_meV_per_magnetic_atom": -27}, {"order": "spins opposed in all of the Fe–Fe pairs at 4.28 Å, none at 8.50 Å and none at 8.52 Å", "energy_meV_per_magnetic_atom": -27}, {"order": "spins opposed in all of the Fe–Fe pairs at 4.28 Å, all at 8.50 Å and all at 8.52 Å", "energy_meV_per_magnetic_atom": -27}, {"order": "spins opposed in all of the Fe–Fe pairs at 4.28 Å, all at 8.50 Å and none at 8.52 Å", "energy_meV_per_magnetic_atom": -27}, {"order": "parallel spins", "energy_meV_per_magnetic_atom": 0}]}, "ground_state": {"method": "r²SCAN+U", "program": "dft", "energy_above_hull_meV_per_atom": 43}, "notes_on_the_results": {"notes": ["By their coarse meshes of k-points, the list's energies can be several meV off.", "The lowest calculated mixture of competing phases rests on the fitted energy of Fe, with which that metal's compounds are usually off by 0.1 eV for each of its atoms, and seldom by over 0.3. Alloys and other metal-rich compounds of Fe are left out in r²SCAN+U, and one of them might lower the mixture.", "Spins are opposed in all of the Fe–Fe pairs at 4.26 Å. The spins form alternating (101) layers, 3.8 Å apart. The pairs that O bridges at over 140° are Fe–O–Fe at 4.26 Å (180°), all opposed.", "This is the lowest state found from nine collinear starts. The list's distances and energies, per Fe, are from rougher runs with fewer k-points, on the structure relaxed from parallel spins. With the two compared states relaxed and with the full k-points, this state lies 29 meV per Fe below parallel spins. The list leaves out further states, from 0.0 up.", "The electrons with a U may settle in several states, and this is the lowest that a search found in this cell. A run that starts from free atoms' orbitals, with high parallel spins, ends instead in a metal. That lies 22 meV per atom above the lowest state that a search of the orbitals finds, with both on a starting guess that a learned potential had relaxed and DFT hadn't."]}}